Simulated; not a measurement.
{"formula": "RbHSO4", "space_group": "Pc", "property": "point defect", "of": {"defect": "O vacancy", "site_is_one_of": [["O", "2a", 0.0398, 0.2364, 0.3313], ["O", "2a", 0.0908, 0.0946, 0.7362], ["O", "2a", 0.1567, 0.4726, 0.5906], ["O", "2a", 0.215, 0.2211, 0.9947], ["O", "2a", 0.2911, 0.2993, 0.5492], ["O", "2a", 0.3397, 0.3263, 0.1823], ["O", "2a", 0.4004, 0.0961, 0.8892], ["O", "2a", 0.4972, 0.1922, 0.0797], ["O", "2a", 0.5011, 0.2828, 0.5177], ["O", "2a", 0.5973, 0.1054, 0.9883], ["O", "2a", 0.6596, 0.3179, 0.3426], ["O", "2a", 0.7105, 0.3031, 0.7617], ["O", "2a", 0.7831, 0.2167, 0.2775], ["O", "2a", 0.8438, 0.4912, 0.9354], ["O", "2a", 0.9096, 0.1176, 0.146], ["O", "2a", 0.9586, 0.2433, 0.7838]]}, "method": {"name": "HSE06 supercell at one k-point, with the atoms held where r²SCAN left them after a search in PBEsol, and corrected for its size", "program": "VASP 6.6.1, with our DFT code for the band gap and the permittivities, and pydefect 0.10.1 for the correction", "known_error": "Seven anion vacancies' levels were 0.5 eV from measured ones on average."}, "notes": ["Only the nearest neighbours are listed, so longer bonds may be left out.", "The remaining notes are on the crystal's structure and ground state.", "The gap in r²SCAN is typically 20 to 30% too narrow, by our tests."], "caution": "Some of these results are doubtful; see the notes after them.", "structure": {"cell": {"a": 14.347, "b": 4.585, "c": 14.774, "beta": 120.9}, "sites": [["Rb", "2a", 0, 0.0139, 0], ["Rb", "2a", 0.2508, 0.4184, 0.3296], ["Rb", "2a", 0.5001, 0.1557, 0.7511], ["Rb", "2a", 0.7466, 0.4088, 0.579], ["H", "2a", 0.0035, 0.4313, 0.3046], ["H", "2a", 0.246, 0.0214, 0.0222], ["H", "2a", 0.4974, 0.4032, 0.0653], ["H", "2a", 0.7553, 0.0144, 0.2772], ["S", "2a", 0.2527, 0.4548, 0.0855], ["S", "2a", 0.4991, 0.0201, 0.9874], ["S", "2a", 0.7475, 0.4455, 0.3338], ["S", "2a", 0.997, 0.0084, 0.743], ["O", "2a", 0.0398, 0.2364, 0.3313], ["O", "2a", 0.0908, 0.0946, 0.7362], ["O", "2a", 0.1567, 0.4726, 0.5906], ["O", "2a", 0.215, 0.2211, 0.9947], ["O", "2a", 0.2911, 0.2993, 0.5492], ["O", "2a", 0.3397, 0.3263, 0.1823], ["O", "2a", 0.4004, 0.0961, 0.8892], ["O", "2a", 0.4972, 0.1922, 0.0797], ["O", "2a", 0.5011, 0.2828, 0.5177], ["O", "2a", 0.5973, 0.1054, 0.9883], ["O", "2a", 0.6596, 0.3179, 0.3426], ["O", "2a", 0.7105, 0.3031, 0.7617], ["O", "2a", 0.7831, 0.2167, 0.2775], ["O", "2a", 0.8438, 0.4912, 0.9354], ["O", "2a", 0.9096, 0.1176, 0.146], ["O", "2a", 0.9586, 0.2433, 0.7838]], "relaxed_in": "r²SCAN", "starting_structure": "a calculated one from the Materials Project"}, "values": {"host_band_gap_eV": 7.37, "stable_charges": [2, 1, 0], "further_charges_may_be_stable": true, "transition_levels": [{"charges": "+2/+1", "above_valence_band_eV": 1.09, "below_conduction_band_eV": 6.28}, {"charges": "+1/0", "above_valence_band_eV": 1.52, "below_conduction_band_eV": 5.85}]}, "ground_state": {"method": "r²SCAN", "program": "our DFT code", "energy_above_hull_meV_per_atom": 0, "magnetic_order": "none"}, "notes_on_the_results": {"notes": ["Charges from +2 to 0 were calculated, in a supercell of 112 atoms whose images lie 9.2 Å apart. There, at one mean-value k-point, away from Γ, VASP relaxed eight defect structures with PBEsol, and then, with r²SCAN, the best at each charge that the defect held. A relaxation stops, often at its first step in the second functional, once it is predicted to gain under 4 meV more in the first or 8 meV in the second, and that gain is counted. One that runs out of steps may have up to 50 meV left. The size correction (after Kumagai and Oba) uses a static permittivity of 4.5 to 5.7 by axis. Of the 16 sites that O has, only three were calculated.", "VASP then ran HSE06 on three of the defect's structures and on the perfect cell, with the atoms held. Those are the states that were stable in r²SCAN or might become so, and the hybrid hasn't tested any other charge. The valence-band top is the perfect cell's highest level, moved by r²SCAN's step from its k-point to the true top, and the gap of 7.4 eV is HSE06's by our DFT code.", "As the Fermi level rises through the gap, the defect's charge goes from +2 to +1, then 0. (+2/+1) lies 1.09 eV above the valence-band top and 6.28 eV below the conduction-band bottom. (+1/0) lies 1.52 eV above the valence-band top and 5.85 eV below the conduction-band bottom. No negative state was found to be stable in the gap.", "Counting from the valence-band top, the study from r²SCAN's energies, in the same gap, has (+2/+1) at 0.95 eV; (+1/0) at 1.59 eV.", "At a charge of +2, one H atom nearby moves 2.0 Å away from the site, and then has 1 O at 1.07 Å. At a charge of +1, with one unpaired electron and 97% of the atoms' spin on one S and three O, one H atom nearby moves 2.0 Å away from the site, and then has 2 O at 1.17 to 1.25 Å. At a charge of 0, its nearest H (at first 0.99 Å away) moves about 0.3 Å inwards.", "At a charge of +2, HSE06 leaves a force of 0.7 eV/Å, net of any in the perfect cell, on an atom, so that state might gain up to some tenths of an eV by relaxing.", "It didn't settle on every site, so a lower one may have been missed. No run was made at a negative charge, since the search stops where PBEsol shows no level of the defect's own for more electrons, so such a state isn't ruled out.", "In the study in r²SCAN, the last hole at a charge of +2 is bound hardly more deeply, if at all, than one that traps itself in the perfect crystal, which gains 1.24 eV with its self-interaction avoided. So it may belong or pass to the host, and that charge may not be stable. HSE06 often makes so wide a gap too narrow, by a few tenths of an eV or, in the widest, by over 2 eV, so levels may lie further from one edge or both than is given, and one just inside the true gap may be missed."]}, "run_times": {"this_property": ["Our DFT code, r²SCAN single point (56 atoms, 15 k-points): 24 s on 16 vCPUs (Intel Xeon).", "Our DFT code, HSE06 single point (56 atoms, 12 k-points): 4.9 min on 32 vCPUs (Intel Xeon).", "Our DFT code, r²SCAN single point with band energies (56 atoms, 36 k-points, bands at 4 k-points): 26 s on 16 vCPUs (AMD EPYC).", "Our DFT code, r²SCAN DFPT Γ-point phonons, permittivity and Born charges with their ground state (56 atoms, 15 k-points, further k-points of its own for the field's response): 13 min on 16 vCPUs (Intel Xeon).", "pydefect, finite-size charge corrections, 8 runs: 2 to 3 s each on 4 vCPUs, summing to 19 s.", "Its runs, timed or not, include those on the perfect crystal, and the semilocal search for the defect's structures."]}}